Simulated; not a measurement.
{"formula": "SrPdZn", "space_group": "Pnma", "property": "plasma frequency and Fermi velocity", "method": {"name": "r²SCAN", "program": "The DFT code and BoltzTraP2 26.3.1", "known_error": "In our tests on 28 metals, its plasma frequencies missed the measured ones by 13% in the median and were mostly too high, most of all in the magnets Fe and FeSn, at 1.7 and 2.6 times the measured."}, "notes": ["BoltzTraP2 interpolated the bands from 899 irreducible k-points. The sums over the Fermi surface are at 300 K, without spin–orbit coupling. The plasma frequency is Drude's, unscreened. All electrons are taken to have one mean free path λ, which isn't calculated. Correlations that make electrons heavier are left out."], "values": {"plasma_frequency_eV": 4.19, "rms_fermi_velocity_1e5_m_per_s": 6.38, "resistivity_times_mean_free_path_1e-16_ohm_m2": 18.8, "lowest_plasma_frequency_eV": 3.87, "highest_plasma_frequency_eV": 4.65, "resistivity_times_mean_free_path_along_best_axis_1e-16_ohm_m2": 15.5, "resistivity_times_mean_free_path_along_worst_axis_1e-16_ohm_m2": 21.5}, "structure": {"cell": {"a": 7.509, "b": 4.557, "c": 7.791}, "sites": [["Sr", "4c", 0.0087, 0.25, 0.1961], ["Pd", "4c", 0.3081, 0.25, 0.9074], ["Zn", "4c", 0.1722, 0.25, 0.5828]], "relaxed_in": "r²SCAN", "starting_structure": "a calculated one from the Materials Cloud three-dimensional crystals database, as copied in the data set Massive Atomic Diversity"}, "ground_state": {"method": "r²SCAN", "program": "dft", "energy_above_hull_meV_per_atom": 0, "magnetic_order": "none"}, "notes_on_the_results": {"notes": ["The plasma frequency is 4.65 eV along b, 4.01 along c and 3.87 along a, with a root mean square of 4.19.", "The resistivity times λ is 15.5 × 10⁻¹⁶ Ω m² along b, 20.4 along c and 21.5 along a, with a harmonic mean of 18.8."]}, "run_times": {"this_property": ["r²SCAN single point with band energies, 7 runs (12 atoms, 168 k-points): from 13 s (bands at 63 k-points) to 35 s (bands at 899 k-points) on 16 vCPUs, summing to 2.4 min.", "BoltzTraP2, band interpolation and Boltzmann transport, 4 runs (12 atoms, 8 bands): from 4 s (63 irreducible k-points) to 8 s (899 irreducible k-points) on 4 vCPUs (AMD EPYC), summing to 24 s.", "Together these used 40 vCPU-minutes."]}}